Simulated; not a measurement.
{"formula": "HgP2", "space_group": "Pna2_1", "property": "band gap under pressure", "method": {"name": "r²SCAN, from cells of slightly less and more volume with the shape and atoms relaxed, at 0 K", "program": "dft", "known_error": "In our tests of r²SCAN on nine mostly stiff crystals without moments, the gap's dE/d ln V was on average 1.0 eV from the measured one and its dE/dP 7 meV per GPa, though a soft crystal's error per GPa can be many times that."}, "notes": ["The slopes leave out spin–orbit coupling, which can change them.", "The remaining notes are on the crystal's structure and ground state.", "The gap in r²SCAN is typically 20 to 30% too narrow, by our tests."], "caution": "Some of these results are doubtful; see the notes after them.", "values": {"gap_slope_with_pressure_meV_per_GPa": null, "gap_slope_with_log_volume_eV": null, "least_direct_gap_slope_with_log_volume_eV": -3.84, "hydrostatic_bulk_modulus_GPa": 62.4}, "structure": {"cell": {"a": 9.865, "b": 5.447, "c": 5.154}, "sites": [["Hg", "4a", 0.1585, 0.1096, 0], ["P", "4a", 0.0082, 0.7292, 0.1547], ["P", "4a", 0.1194, 0.4372, 0.3493]], "relaxed_in": "r²SCAN", "starting_structure": "a calculated one from the Open Quantum Materials Database"}, "ground_state": {"method": "r²SCAN", "program": "dft", "energy_above_hull_meV_per_atom": 0, "band_gap_eV": 1.45, "band_gap_with_spin_orbit_eV": 1.47, "magnetic_order": "none"}, "notes_on_the_results": {"notes": ["With 2% less and more volume (steps of 0.02 in ln V), and the shape and atoms relaxed, the pressure changes by +1.32 and −1.18 GPa, which is a bulk modulus of 62.4 GPa. Each 1% of volume changes a by 0.24%, b by 0.40% and c by 0.36%.", "The r²SCAN gap changes by +72 meV when squeezed and by −87 meV when stretched. Those make no single slope, as the bottom of the conduction bands moves to another k-point when squeezed. The squeezed side alone gives a dE/d ln V of −3.58 eV and the stretched side −4.34, and neither counts as a result.", "The least direct gap changes by +78 meV when squeezed and by −76 meV when stretched, so its dE/d ln V is −3.84 eV and its dE/dP is 61.5 meV per GPa."]}, "run_times": {"this_property": ["r²SCAN relaxation in a fixed cell, 6 runs (12 atoms, 144 k-points): from 27 s (3 steps) to 59 s (5 steps) on 16 vCPUs, summing to 4.0 min.", "r²SCAN single point with band energies, 3 runs (12 atoms, 36 k-points, bands at 25 k-points): 13 to 14 s each on 4 vCPUs (AMD EPYC), summing to 40 s.", "Together these used 66 vCPU-minutes."]}}